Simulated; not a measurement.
{"formula": "CaGa2P2", "space_group": "P6_3/mmc", "property": "lattice thermal conductivity", "of": {"temperature_K": 300}, "method": {"name": "the phonons' Boltzmann equation with three-phonon, four-phonon and isotope scattering, and wave-like tunnelling between branches, on forces from r²SCAN", "program": "The DFT code, phono3py 4.13 and FourPhonon 1.3, with our own scripts for the force constants", "known_error": "In our test of r²SCAN near 300 K on 44 crystals that are bonded in three dimensions, it lay typically 13% above single crystals' measured values and 50% above polycrystals', and one in ten was off by a factor of 2."}, "notes": ["The crystal is taken as perfectly ordered, and any mixing of its elements on one kind of site, as in a solid solution, would usually lower the conductivity, and greatly if their masses differ widely.", "The conductivity is a mean over directions, for the perfect lattice as it is at 0 K, whether or not that survives to this temperature.", "The force constants were fitted to the forces in 68 randomly displaced supercells, with Born charges found by perturbation theory with r²SCAN.", "The strongest bonds set the cubic forces' share, which says little of a loosely held atom.", "The carriers' medians are weighted by the heat that each mode carries, and that of the free path needn't be the product of the other two. These medians follow whichever modes still carry the heat, so more scattering can raise them.", "Branches are counted from the lowest at each wavevector.", "The phonons' mesh has 867 wavevectors, and a listed mode's share of the heat is that of all its equivalent wavevectors together. The modes nearest Γ also stand for the longer waves that the mesh misses, so their shares, and those of the lowest frequencies, depend on the mesh.", "Tunnelling between branches is in the conductivity, and is left out of the shares of the heat and of the medians.", "The grains' walls are taken to scatter every phonon. The values by axis within one grain have the bulk crystal's tunnelling.", "Wavevectors q are in the reciprocal axes of the conventional cell."], "caution": "Some of these results are doubtful; see the notes after them.", "structure": {"cell": {"a": 3.84, "c": 16.398}, "sites": [["Ca", "2a", 0, 0, 0], ["Ga", "4f", "1/3", "2/3", 0.1754], ["P", "4f", "1/3", "2/3", 0.6155]], "relaxed_in": "r²SCAN", "starting_structure": "a calculated one from the Materials Project"}, "values": {"conductivity_W_per_m_K": 9.8, "conductivity_by_axis_W_per_m_K": {"a": 11, "b": 11, "c": 7.8}, "isotopically_pure_conductivity_W_per_m_K": 10, "conductivity_in_100_nm_grains_W_per_m_K": 6.0, "conductivity_by_axis_within_one_100_nm_grain_W_per_m_K": {"a": 6.6, "b": 6.6, "c": 4.8}, "frequency_below_which_heat_is_carried_in_100_nm_grains_cm-1": {"50%": 96, "90%": 192}, "percent_of_heat_by_the_lowest_three_branches_in_100_nm_grains": 37, "lattice_thermal_diffusivity_mm2_per_s": 5.4, "isochoric_heat_capacity_MJ_per_m3_K": 1.8, "heat_carriers": {"median_free_path_nm": 48, "median_speed_km_per_s": 3.0, "median_lifetime_ps": 16, "percent_of_heat_capacity_that_carries_half_the_heat": 1.6}, "frequency_below_which_heat_is_carried_cm-1": {"50%": 73, "90%": 169}, "percent_of_heat_by_frequency_cm-1": {"0 to 25": 10, "25 to 50": 21, "50 to 75": 20, "75 to 100": 20, "100 to 125": 13, "125 to 150": 5, "150 to 175": 4, "175 to 200": 3, "200 to 225": 2, "over 225": 4}, "percent_of_heat_by_branch": {"1": 15, "2": 20, "3": 18, "4": 8, "5": 9, "6": 3, "7 to 30": 27}, "modes_that_carry_the_most_heat": [{"branch": 2, "at": "q = (1/17, 0, 0)", "equivalent_wavevectors": 6, "frequency_cm-1": 22, "speed_km_per_s": 3.6, "lifetime_ps": 190, "percent_of_heat": 5.8}, {"branch": 3, "at": "q = (1/17, 0, 0)", "equivalent_wavevectors": 6, "frequency_cm-1": 36, "speed_km_per_s": 6.1, "lifetime_ps": 66, "percent_of_heat": 5.7}, {"branch": 2, "at": "q = (1/17, 0, 1/3)", "equivalent_wavevectors": 12, "frequency_cm-1": 33, "speed_km_per_s": 3.5, "lifetime_ps": 78, "percent_of_heat": 4.7}, {"branch": 3, "at": "q = (0, 0, 1/3)", "equivalent_wavevectors": 2, "frequency_cm-1": 41, "speed_km_per_s": 5.9, "lifetime_ps": 60, "percent_of_heat": 2.3}, {"branch": 1, "at": "q = (1/17, 0, 0)", "equivalent_wavevectors": 6, "frequency_cm-1": 20, "speed_km_per_s": 3.4, "lifetime_ps": 81, "percent_of_heat": 2.2}, {"branch": 5, "at": "q = (1/17, 0, 1/3)", "equivalent_wavevectors": 12, "frequency_cm-1": 53, "speed_km_per_s": 4.3, "lifetime_ps": 24, "percent_of_heat": 2.1}, {"branch": 3, "at": "q = (1/17, 1/17, 0)", "equivalent_wavevectors": 6, "frequency_cm-1": 61, "speed_km_per_s": 5.3, "lifetime_ps": 38, "percent_of_heat": 2.1}, {"branch": 1, "at": "q = (1/17, 0, 1/3)", "equivalent_wavevectors": 12, "frequency_cm-1": 32, "speed_km_per_s": 3.5, "lifetime_ps": 36, "percent_of_heat": 2.1}], "heat_capacity_weighted_anharmonic_linewidth_percent_of_frequency": 0.88, "cubic_forces_at_classical_thermal_displacements_percent_of_harmonic": 18, "four_phonon_percent_of_heat_carrying_phonons_scattering": 5, "tunnelling_percent_of_conductivity": 2}, "ground_state": {"method": "r²SCAN", "program": "dft", "energy_above_hull_meV_per_atom": 0, "magnetic_order": "none"}, "notes_on_the_results": {"notes": ["The conductivity would be 5% higher without four-phonon scattering, and 2% lower in the relaxation-time approximation.", "Our own correction for the longest sound waves, which phono3py's mesh samples poorly, gives 11% of the conductivity.", "Tunnelling isn't calculated again for the mean values without four-phonon scattering, with one isotope of each element and in grains, but is held at 0.22 W/(m K).", "By the fitted force constants, the lowest optical mode at Γ is 61 cm⁻¹, moving the atoms mostly perpendicular to c, with 56% of its kinetic energy on Ga, 23% on P and 21% on Ca; and the lowest mode of the waves that double the cell, at A, is 35 cm⁻¹, moving the atoms mostly perpendicular to c, with 59% of its kinetic energy on Ga, 25% on P and 16% on Ca. Under 40 cm⁻¹ the fit can be off by tens of cm⁻¹, and can hide a weak instability.", "A separate calculation of its harmonic spectrum, by frozen waves, found no imaginary mode at its own wavevectors.", "The remaining notes are on the crystal's structure and ground state.", "In r²SCAN, a gap as narrow as this crystal's is often half the real one, or less."]}, "run_times": {"this_property": ["Drawing of randomly displaced supercells: 1 s on 4 vCPUs (AMD EPYC).", "r²SCAN single point, 72 runs: from 16 s (30 atoms, 32 k-points) to 56 s (50 atoms, 48 k-points) on 16 vCPUs (AMD EPYC), summing to 32 min.", "r²SCAN DFPT permittivity and Born charges with their ground state (10 atoms, 128 k-points, 784-point k-mesh for the density and further k-points of its own for the field's response): 44 s on 16 vCPUs (AMD EPYC).", "phono3py and FourPhonon, phonon Boltzmann transport with three-phonon scattering and randomly sampled four-phonon processes, after a fit of force constants to given forces (10 atoms, 867 three-phonon q-points): 2.3 min on 16 vCPUs (AMD EPYC).", "Together these used 9.4 vCPU-hours."]}}